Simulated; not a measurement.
{"formula": "C8H7EuO9S", "space_group": "P-1", "property": "one free layer's structure and bands, and the energy to peel it off the crystal", "method": {"name": "r²SCAN+rVV10, with HSE06 for the gap that is marked so", "program": "dft", "known_error": "Layers with moments or a Hubbard U are all but untested against measurement, and in our tests of r²SCAN+rVV10 on others its exfoliation energies lay within the wide scatter of measurements for three crystals and 35% under the one measurement for a fourth, the gaps of 11 monolayers were on average a fifth narrower than tunnelling spectra give on a substrate (which itself narrows them), and the ionisation energies of three dichalcogenides were within 0.15 eV of the usual values on a substrate, so that with the narrow gaps their affinities came out 0.4 to 0.6 eV too large, while wide-gap BN's ionisation energy was 1.5 eV too small. Those tests were all without HSE06."}, "notes": ["Energies are for each Å² that the layer has in the crystal.", "The layers touch through hydrogen atoms and may be held by hydrogen bonds, which hold none of the crystals in our tests.", "Here k is in the reciprocal vectors of the layer's cell.", "The f electrons may fill other orbitals in each run in HSE06, which isn't checked, so those gaps are less sure.", "The layer's values leave out spin–orbit coupling.", "The free layer keeps the order of spins that it has within the crystal, and no other was tried.", "The shortest contact between the crystal's layers is H–O.", "The layer was relaxed with about 14 Å of vacuum between its images, keeping its symmetry, and wasn't tested for distortions or unstable vibrations. Its cell is converged to about 0.3% by its stress, with any steps made between relaxations in fixed cells.", "The space group and the ground state are the bulk crystal's, as are the sizes of the errors in the later notes, though their warnings about the method hold for the layer too.", "The remaining notes are on the crystal's structure and ground state.", "r²SCAN puts Eu's filled 4f levels too high, which narrows the gap of a compound of divalent Eu or closes it, and its volume can be 5% too small. It also binds trivalent Eu too weakly, by about 0.6 eV for each Eu atom beyond its usual error, in our test against measurement.", "Beside the open 4f shell of trivalent Ce, Eu or Yb, the gap in r²SCAN+rVV10 usually opens at the 4f levels, and was 4 to 8 times too narrow in our tests on five oxides.", "r²SCAN+rVV10 can choose the wrong magnetic order, or give one to a crystal that really has none."], "caution": "Some of these results are doubtful; see the notes after them.", "structure": {"free_layer": {"layer_group_in_its_standard_setting": "p-1", "cell": {"a": 5.829, "b": 10.447, "gamma": 93.79}, "columns": ["element", "x", "y", "height_Å", "moment_within_its_sphere_μB"], "atoms": [["Eu", 0.0572, 0.368, -1.56, 6.0], ["Eu", 0.9428, 0.632, 1.56, 6.0], ["H", 0.134, 0.3348, -4.431, 0.0], ["H", 0.8748, 0.2912, -4.31, 0.0], ["H", 0.1441, 0.0207, -3.52, 0.0], ["H", 0.0322, 0.7936, -2.986, 0.0], ["H", 0.6348, 0.4969, -2.78, 0.0], ["H", 0.6944, 0.5487, -1.38, 0.0], ["H", 0.7504, 0.9999, -1.101, 0.0], ["H", 0.2496, 0.0001, 1.101, 0.0], ["H", 0.3056, 0.4513, 1.38, 0.0], ["H", 0.3652, 0.5031, 2.78, 0.0], ["H", 0.9678, 0.2064, 2.986, 0.0], ["H", 0.8559, 0.9793, 3.52, 0.0], ["H", 0.1252, 0.7088, 4.31, 0.0], ["H", 0.866, 0.6652, 4.431, 0.0], ["C", 0.252, 0.9663, -2.881, 0.0], ["C", 0.189, 0.8394, -2.576, 0.0], ["C", 0.4564, 0.0228, -2.364, 0.0], ["C", 0.3273, 0.7692, -1.75, 0.0], ["C", 0.2528, 0.6305, -1.542, 0.0], ["C", 0.5936, 0.9554, -1.523, 0.0], ["C", 0.5286, 0.8281, -1.207, 0.0], ["C", 0.6776, 0.7588, -0.293, 0.0], ["C", 0.3224, 0.2412, 0.293, 0.0], ["C", 0.4713, 0.1719, 1.207, 0.0], ["C", 0.4064, 0.0446, 1.523, 0.0], ["C", 0.7472, 0.3695, 1.542, 0.0], ["C", 0.6727, 0.2308, 1.75, 0.0], ["C", 0.5436, 0.9772, 2.364, 0.0], ["C", 0.811, 0.1606, 2.576, 0.0], ["C", 0.748, 0.0337, 2.881, 0.0], ["O", 0.6415, 0.1724, -4.202, 0.0], ["O", 0.9914, 0.3581, -4.042, 0.0], ["O", 0.3513, 0.2582, -2.794, -0.01], ["O", 0.2975, 0.5519, -2.439, -0.01], ["O", 0.7624, 0.5104, -2.171, 0.0], ["O", 0.7278, 0.2207, -1.863, -0.01], ["O", 0.1304, 0.5955, -0.543, -0.02], ["O", 0.1485, 0.1836, -0.234, -0.03], ["O", 0.627, 0.6405, -0.039, -0.02], ["O", 0.373, 0.3595, 0.039, -0.02], ["O", 0.8515, 0.8164, 0.234, -0.03], ["O", 0.8696, 0.4045, 0.543, -0.02], ["O", 0.2722, 0.7793, 1.863, -0.01], ["O", 0.2376, 0.4896, 2.171, 0.0], ["O", 0.7025, 0.4481, 2.439, -0.01], ["O", 0.6487, 0.7418, 2.794, -0.01], ["O", 0.0086, 0.6419, 4.042, 0.0], ["O", 0.3585, 0.8276, 4.202, 0.0], ["S", 0.5514, 0.1798, -2.851, 0.0], ["S", 0.4486, 0.8202, 2.851, 0.0]], "relaxed_in": "r²SCAN+rVV10"}, "bulk_crystal": {"cell": {"a": 6.029, "b": 9.377, "c": 10.549, "alpha": 98.93, "beta": 95.7, "gamma": 108.76}, "sites": [["Eu", "2i", 0.1623, 0.1683, 0.3947], ["H", "2i", -0.0136, 0.65, 0.3904], ["H", "2i", 0.1265, 0.4736, 0.3867], ["H", "2i", 0.1658, 0.8646, 0.9778], ["H", "2i", 0.195, 0.8101, 0.4268], ["H", "2i", 0.2043, 0.3227, 0.8548], ["H", "2i", 0.3481, 0.3778, 0.0911], ["H", "2i", 0.3971, 0.521, 0.4053], ["C", "2i", 0.2846, 0.9489, 0.2342], ["C", "2i", 0.3018, 0.8218, 0.0137], ["C", "2i", 0.3414, 0.2812, 0.8916], ["C", "2i", 0.3476, 0.1726, 0.6629], ["C", "2i", 0.3857, 0.8553, 0.1466], ["C", "2i", 0.3959, 0.7366, 0.9298], ["C", "2i", 0.4234, 0.3136, 0.0241], ["C", "2i", 0.4367, 0.1974, 0.8053], ["O", "2i", 0.0717, 0.7369, 0.4607], ["O", "2i", 0.1233, 0.5268, 0.7355], ["O", "2i", 0.148, 0.7928, 0.745], ["O", "2i", 0.1422, 0.0076, 0.1873], ["O", "2i", 0.1747, 0.0548, 0.6059], ["O", "2i", 0.2569, 0.4454, 0.4235], ["O", "2i", 0.3465, 0.9709, 0.3568], ["O", "2i", 0.4371, 0.278, 0.6033], ["O", "2i", 0.4804, 0.7112, 0.6925], ["S", "2i", 0.2787, 0.6881, 0.7624]], "relaxed_in": "r²SCAN+rVV10", "starting_structure": "a measured one from the Crystallography Open Database"}}, "values": {"exfoliation_energy_meV_per_Å2": 17.4, "exfoliation_energy_meV_per_atom": 21, "exfoliation_energy_without_relaxing_the_layer_meV_per_Å2": 26.4, "layer_band_gap_eV": 0.52, "layer_gap_is_direct": null, "layer_least_direct_gap_within_one_spin_eV": 0.53, "layer_least_direct_gap_at": "a point near k = (0.31, −0.5)", "layer_band_gap_hse06_eV": 2.65, "layer_ionisation_energy_eV": 7.0, "layer_electron_affinity_eV": 6.48, "layer_magnetic_order": "ferromagnetic", "layer_net_moment_μB_per_formula_unit": 6.0, "layer_thickness_between_outermost_nuclei_Å": 8.86, "layer_strain_when_freed_percent": {"least": -4.0, "greatest": 0.0}, "layer_spacing_in_the_crystal_Å": 8.7, "shortest_contact_between_layers_Å": 1.84}, "ground_state": {"method": "r²SCAN+rVV10", "program": "dft", "energy_above_hull_meV_per_atom": 137, "magnetic_order": "ferromagnetic", "kind_of_order_is_decided_in_this_method": false}, "notes_on_the_results": {"notes": ["The layer changes its shape when it's freed, with atoms moving by up to 1.3 Å.", "The layer's gap comes out indirect, with its valence top at a point near k = (0.24, −0.49) and its conduction bottom at k = (0.5, 0), but by under 0.1 eV, too little for the method to settle.", "In HSE06, by the DFT code, at the same positions and without spin–orbit coupling, the layer's gap is 2.65 eV. The crystal's gap in HSE06 is 2.70 eV.", "The remaining notes are on the crystal's structure and ground state.", "Its Eu has a moment of about 6 μB, which marks it as trivalent, or nearly so. The real trivalent ion has no moment in its ground state, since its orbital moment, which is left out here, cancels its spin. r²SCAN+rVV10 also puts its one empty majority-spin 4f level at or just above the Fermi level, which closes any real gap or makes it far too narrow.", "The magnetic order is undecided, since the lowest states are too close to rank with confidence.", "The gap depends on the order: in r²SCAN+rVV10 and on the same k-points, another state, with opposed spins and no net moment, has a gap that is 0.06 eV wider."]}, "run_times": {"this_property": ["r²SCAN+rVV10 single point, 12 runs (52 atoms, spin-polarised): from 39 s (75 k-points) to 71 s (18 k-points, cell with vacuum) on 16 vCPUs (AMD EPYC), summing to 9.8 min.", "r²SCAN+rVV10 relaxation in a fixed cell, 9 runs (52 atoms, spin-polarised): from 70 s (15 k-points, cell with vacuum, 6 steps) to 2.9 min (75 k-points, 13 steps) on 16 vCPUs (AMD EPYC), summing to 16 min.", "r²SCAN+rVV10 single point with band energies, 2 runs (52 atoms, 18 k-points, spin-polarised, cell with vacuum): 1.9 min (bands at 52 k-points) and 2.9 min (bands at 68 k-points) on 16 vCPUs (AMD EPYC).", "HSE06 single point with band energies, 2 runs (52 atoms, bands at 3 k-points, spin-polarised): 85 s (18 k-points) and 2.0 min (6 k-points, cell with vacuum) on 32 vCPUs (AMD EPYC).", "Together these used 10 vCPU-hours."]}}